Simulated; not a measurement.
{"formula": "ScCo4Ga3", "space_group": "P4/mmm", "property": "Bader charges", "method": {"name": "r²SCAN, with Bader's analysis of the density", "program": "our DFT code", "known_error": "In our tests on over 100 crystals, our DFT code's and VASP's mean charges of an element differed by 0.01 e in the median, and by about 0.3 e at most, in perchlorates, where our DFT code's match a calculation with all the electrons."}, "notes": ["Sites are numbered by element in the order of the structure's list, and are given only where an element's atoms differ by 0.05 e or more.", "A Bader charge is not an oxidation state: in a salt it's usually smaller, and in an alloy it also counts how the atoms share the space.", "Our own script averages the atoms' charges, and gives any maximum of the density on a bond between two like atoms of a non-metal or metalloid to those atoms.", "Electrons between the atoms, as in an electride, count as an atom's unless the density has a maximum there.", "The remaining notes are on the crystal's structure and ground state.", "r²SCAN puts the magnetic metals Cr, Fe and Co too low in energy beside many of their compounds, so one that has been made can seem unstable, most of all where that element is among its competing phases.", "r²SCAN can give a metal moments that are too large, or that the real one lacks, and can choose the wrong order."], "values": {"mean_charges_e": {"Sc": 1.46, "Co": -0.46, "Ga": 0.13}, "charges_of_unlike_sites_e": {"Ga1": 0.14, "Ga2": -0.04, "Ga3": 0.28}, "mean_basin_volumes_Å3": {"Sc": 9.4, "Co": 13.1, "Ga": 12.6}}, "structure": {"cell": {"a": 4.157, "c": 5.773}, "sites": [["Sc", "1a", 0, 0, 0], ["Co", "4i", 0, 0.5, 0.2669], ["Ga", "1b", 0, 0, 0.5], ["Ga", "1c", 0.5, 0.5, 0], ["Ga", "1d", 0.5, 0.5, 0.5]], "relaxed_in": "r²SCAN", "starting_structure": "a calculated one from the Alexandria database"}, "ground_state": {"method": "r²SCAN", "program": "our DFT code", "energy_above_hull_meV_per_atom": 35, "magnetic_order": "antiferromagnetic"}, "run_times": {"this_property": ["Our DFT code, r²SCAN single point with Bader charges (8 atoms, 864 k-points, spin-polarised): 2.1 min on 4 vCPUs (AMD EPYC)."]}}